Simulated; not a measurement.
{"subject": "A step of wet etching: the Si–H bond of SiH₂(SiH₃)–H, attacked in water by H₃O⁺ (hydrolysis), with 3 further water molecules", "context": "The cluster is a free molecule that stands for one site of silicon, with no lattice to hold it. The etchant is met in acid baths. Clusters and etchants are crossed systematically, so this needn't be a workable etch, and one step's rate isn't a film's etch rate.", "cluster_smiles": "[SiH3][SiH2:1][H:2]", "etchant_smiles": "[OH3+:3]", "numbered_atoms": "1 is the centre, 2 leaves it, and 3 or an atom like it attacks. Protons on N, O, S and halogens are free to move, so the names are of the starting forms.", "total_charge": 1, "method": {"search": "A learned potential (OrbMol-v2), with a correction for the solvent that we fitted to DFT, searched at random for the complexes, intermediates and saddles, with protons passing directly or by way of the other molecules. It kept only paths on which the named etchant breaks the named bond, though a water may bind the centre too, and which leave the cluster's other bonds whole. So an attack by another of the molecules, on another bond or on a capping group may be faster. Most of that search ran on a quicker network that we taught to copy the potential, which then refined the lowest. All structures are closed shells, so no path by way of radicals, or of the solid's own electrons and holes, was searched.", "structures_and_vibrations": "B3LYP-D4 in PySCF, in a C-PCM continuum of water with SMD's radii (but at least 2 Å for metals), then converged the lowest candidates, followed each saddle downhill to both its ends by relaxations in short steps, and gave the vibrations, by differences of its forces. Its basis is def2-SVP on H to F, and def2-TZVP on heavier atoms without the main groups' f functions, with diffuse functions on N, chalcogens and halogens. Every structure, vibration and energy here is from DFT or beyond. ", "energies": "Final energies are single points by PySCF, in the def2-TZVPD basis with density fitting, in SMD's continuum of water at 25 °C, with SMD18's radii for Br and I and at least 2 Å for each metal. Elements past Kr have def2's scalar-relativistic core potentials, and there is no other relativity, no spin–orbit coupling and no counterpoise correction. The second continuum is C-PCM, with 1.2 times the van der Waals radii (1.32 Å for H, and at least 2.4 Å for metals) and no surface tensions. The values in a vacuum are on the same structures. There most ions with two or more negative charges don't bind their last electrons, which only the basis holds in. CCSD(T) is a composite estimate of its basis limit in a vacuum, with ωB97M-V's solvation energy added: Hartree–Fock in quadruple zeta, MP2's correlation extrapolated from triple and quadruple zeta (both by PySCF), and Psi4's DLPNO-CCSD(T) less its local MP2 in triple zeta, with its normal cut-offs, but for a tight one on pairs and looser ones on triples. The bases are jun-cc-pV(n+d)Z for H, B to F and Al to Cl, cc-pwCVnZ for the d block, and aug-cc-pwCVnZ less its highest diffuse shell for the heavier p block, with core potentials from Cu on. The d block's outer cores and the heavier p block's d shells are correlated, and other cores are frozen. On 14 small reactions of ours, the local approximation was 0.014 eV (0.6% of their mean size) from canonical CCSD(T) on average, and at most 0.04 eV (3%), and bound every complex a little too weakly.", "charges_and_bond_orders": "Charges, Wiberg's bond orders (both in intrinsic atomic orbitals) and frontier levels are ωB97M-V's in SMD. Atoms are numbered by their lines in that point's own structure, and angles are in degrees.", "free_energies": "A free energy adds to each method's energy the zero-point and thermal terms of a rigid rotor and harmonic oscillator, with Grimme's free-rotor entropy for soft modes, at 1 mol/L. Each state is the lowest arrangement that was found for it, with no symmetry number or entropy of conformers, so values are for one bond. Changes of conformer and of hydrogen bonds, the moves of protons away from an intermediate's centre or within the reactants' and products' complexes, and a metal's uptake of water are all taken to be fast.", "barriers_and_rates": "The barrier is the largest rise in free energy along the path, from the separate reactants, their complex, or any intermediate that is reached before that rise's top. B3LYP-D4, with estimated thermal terms, judges which minima off the path are so reached. But where such a minimum seemed deep enough to raise the barrier, and its way in lay within about 30 kJ/mol of that top, ωB97M-V at 25 °C settles it for all methods. Every method's barrier is along the path that is lowest by ωB97M-V, which needn't be its own lowest. Rates are Eyring's, with no tunnelling or recrossing. The continuum is that of pure water at 25 °C at every temperature, which is a rough stand-in for a hot or concentrated bath, and its own entropy is counted in the energy. Bringing molecules together costs a gas's entropy here, so a barrier from the separate reactants probably grows too fast with temperature, by roughly 15 kJ/mol in 100 K, and these rates give no reliable activation energy."}, "known_errors": "These calculations missed their check against measurements, in every method. On 31 measured rates of molecules in water, ωB97M-V's barriers are 13 kJ/mol (17%) off on average, which is over a hundredfold in rate. It orders 49 of 53 clearly different pairs of molecules' rates rightly, but its differences are about as far off as the measured ones are large. Against 19 etch rates of Si, Ge and their compounds, each taken as one site's barrier, it's 27 kJ/mol (30%) off, and orders only 16 of 21 clear pairs rightly, so it doesn't predict selectivities. Its 22 activation energies are 30 kJ/mol (51%) too low on average. No molecule tested an oxidation, fluoride's attack on Si, or any bond of Si or Ge but Si–O, and nothing tested HfO₂, ZrO₂, a low-k film or any III–V compound but AlN. For Si–Si and Si–H bonds, ωB97M-V's barriers are 4 kJ/mol (5%) off on average against five etch rates of silicon, in baths with no oxidant. H₃O⁺ has to stay beside the bond, and one of its own few waters attacks, so its barrier is probably higher than in a bath. Water's own path also runs in such a bath, so a barrier above water's doesn't mean that this etchant slows the step. In our own tests, three new searches in place of the one, with an earlier and less thorough way of following them up, moved 102 barriers by 4 kJ/mol (6%) on average, 13 of them by over 10, and by at most 26. Converging and vibrating the structures again in a triple-zeta basis on every atom moved 21 smaller cases' barriers by 1.2 kJ/mol (1.4%) on average, and by at most 4. The forces leave out the grid's response. Adding it, on a finer grid, moved 34 structures' free energies by 0.3 kJ/mol on average (0.4% of a typical barrier), and by at most 3.", "separate_reactants": {"about": "The zero of every level is the cluster alone at 1 mol/L, and the etchant together with its waters at 1 mol/L, each in the continuum.", "cluster": {"centre": "Si2", "centre's_charge": 0.39, "centre's_neighbours": [{"atoms": "Si2–H6", "group": "H, which leaves", "length_ang": 1.487, "bond_order": 0.96, "charge": -0.13}, {"atoms": "Si2–Si1", "group": "SiH₃", "length_ang": 2.348, "bond_order": 1.01, "charge": 0.39, "angle_from_the_leaving_atom": 110}, {"atoms": "Si2–H7", "group": "H", "length_ang": 1.487, "bond_order": 0.96, "charge": -0.13, "angle_from_the_leaving_atom": 109}, {"atoms": "Si2–H8", "group": "H", "length_ang": 1.487, "bond_order": 0.96, "charge": -0.13, "angle_from_the_leaving_atom": 109}], "highest_filled_eV": -10.248, "lowest_empty_eV": 1.155}, "etchant_with_its_waters": {"molecules": "H₃O⁺ + 3 H₂O", "highest_filled_eV": -12.24, "imaginary_modes_counted_as_real_per_cm": ["30i"]}}, "mechanism": "direct: no adduct of the new group was found to lie on the path", "lowest_path_found": [{"point": "the reactants' complex", "molecules": "Si₂H₆ + H₃O⁺ + 3 H₂O", "free_energy_at_25_C_kJ_per_mol": {"ωB97M-V": 33.0, "PBE0-D3(BJ)": 30.5, "r²SCAN-D4": 33.0, "LC-ωPBE-D3(BJ)": 31.3, "CCSD(T)": 34.8, "ωB97M-V in C-PCM": 40.6}, "energy_without_thermal_terms_by_ωB97M-V_kJ_per_mol": -16.5, "centre": "Si2", "centre's_charge": 0.38, "centre's_neighbours": [{"atoms": "Si2–H3", "group": "H, which leaves", "length_ang": 1.487, "bond_order": 0.96, "charge": -0.13}, {"atoms": "Si2–Si1", "group": "SiH₃", "length_ang": 2.348, "bond_order": 1.01, "charge": 0.39, "angle_from_the_leaving_atom": 110}, {"atoms": "Si2–H11", "group": "H", "length_ang": 1.487, "bond_order": 0.96, "charge": -0.12, "angle_from_the_leaving_atom": 109}, {"atoms": "Si2–H12", "group": "H", "length_ang": 1.486, "bond_order": 0.96, "charge": -0.13, "angle_from_the_leaving_atom": 109}]}, {"point": "saddle 1", "what": "Between the two ends of its descents, Si2–O6 forms, Si2–H3 breaks, H17 moves from O5 to H3 and H19 moves from O6 to O7.", "unstable_mode_per_cm": "869i", "that_mode_mostly_changes": ["O5–H17", "H3–H17"], "free_energy_at_25_C_kJ_per_mol": {"ωB97M-V": 134.0, "PBE0-D3(BJ)": 127.0, "r²SCAN-D4": 119.5, "LC-ωPBE-D3(BJ)": 135.1, "CCSD(T)": 142.7, "ωB97M-V in C-PCM": 132.8}, "energy_without_thermal_terms_by_ωB97M-V_kJ_per_mol": 78.3, "centre": "Si2", "centre's_charge": 0.59, "centre's_neighbours": [{"atoms": "Si2–H3", "group": "H, which leaves", "length_ang": 1.701, "bond_order": 0.42, "charge": -0.2}, {"atoms": "Si2–Si1", "group": "SiH₃", "length_ang": 2.343, "bond_order": 0.98, "charge": 0.41, "angle_from_the_leaving_atom": 87}, {"atoms": "Si2–O6", "group": "OH₂", "length_ang": 2.0, "bond_order": 0.33, "charge": -0.71, "hydrogen_bonds_accepted": 0, "angle_from_the_leaving_atom": 176}, {"atoms": "Si2–H11", "group": "H", "length_ang": 1.477, "bond_order": 0.93, "charge": -0.14, "angle_from_the_leaving_atom": 90}, {"atoms": "Si2–H12", "group": "H", "length_ang": 1.475, "bond_order": 0.94, "charge": -0.14, "angle_from_the_leaving_atom": 90}], "other_changing_bonds": [{"atoms": "H3–H17", "length_ang": 0.993, "bond_order": 0.39}, {"atoms": "O5–H17", "length_ang": 1.263, "bond_order": 0.39}]}, {"point": "the products' complex", "molecules": "Si₂H₆O + H₃O⁺ + H₂ + 2 H₂O", "free_energy_at_25_C_kJ_per_mol": {"ωB97M-V": -0.1, "PBE0-D3(BJ)": 2.0, "CCSD(T)": 0.6}, "energy_without_thermal_terms_by_ωB97M-V_kJ_per_mol": -39.9, "centre": "Si2", "centre's_charge": 0.86, "centre's_neighbours": [{"atoms": "Si2–H3", "group": "H₂, which leaves", "length_ang": 4.874, "bond_order": 0, "charge": 0.01}, {"atoms": "Si2–Si1", "group": "SiH₃", "length_ang": 2.351, "bond_order": 0.97, "charge": 0.35}, {"atoms": "Si2–O7", "group": "OH", "length_ang": 1.679, "bond_order": 0.71, "charge": -0.87, "hydrogen_bonds_accepted": 1}, {"atoms": "Si2–H11", "group": "H", "length_ang": 1.482, "bond_order": 0.94, "charge": -0.15}, {"atoms": "Si2–H12", "group": "H", "length_ang": 1.486, "bond_order": 0.92, "charge": -0.16}], "imaginary_modes_counted_as_real_per_cm": ["102i", "44i"]}], "barrier": {"range_over_the_methods_kJ_per_mol": 23.2, "that_range_as_percent_of_ωB97M-V's_barrier": 17, "by_ωB97M-V_it_runs": "from the separate reactants to saddle 1", "its_parts_by_ωB97M-V_kJ_per_mol": {"energy_in_a_vacuum": 65.2, "the_continuum": 13.0, "zero_point_energy": 5.0, "thermal_enthalpy": -3.8, "minus_T_times_entropy": 54.6}, "the_same_rise_by_the_structures'_B3LYP-D4_kJ_per_mol": 142.1}, "rates": [{"celsius": 25, "barrier_by_ωB97M-V_kJ_per_mol": 134.0, "log10_of_the_rate_per_second_with_1_mol_per_L_of_etchant": {"ωB97M-V": -10.7, "PBE0-D3(BJ)": -9.5, "r²SCAN-D4": -8.1, "LC-ωPBE-D3(BJ)": -10.9, "CCSD(T)": -12.2, "ωB97M-V in C-PCM": -10.5}, "log10_of_the_dilute_rate_constant_from_the_separate_reactants_by_ωB97M-V_L_per_mol_s": -10.7}, {"celsius": 80, "barrier_by_ωB97M-V_kJ_per_mol": 143.9, "log10_of_the_rate_per_second_with_1_mol_per_L_of_etchant": {"ωB97M-V": -8.4, "PBE0-D3(BJ)": -7.4, "r²SCAN-D4": -6.3, "LC-ωPBE-D3(BJ)": -8.6, "CCSD(T)": -9.7, "ωB97M-V in C-PCM": -8.2}}, {"celsius": 160, "barrier_by_ωB97M-V_kJ_per_mol": 158.1, "log10_of_the_rate_per_second_with_1_mol_per_L_of_etchant": {"ωB97M-V": -6.1, "PBE0-D3(BJ)": -5.3, "r²SCAN-D4": -4.4, "LC-ωPBE-D3(BJ)": -6.2, "CCSD(T)": -7.2, "ωB97M-V in C-PCM": -6.0}}], "net_reaction": {"about": "That bond's reaction with the neutral reagent, between separate molecules in the continuum with no explicit water, each at 1 mol/L but for water, which is pure. Against eight measured equilibria, ωB97M-V's net reactions are 28 kJ/mol (109%) too favourable for the four in which HF replaces a borate's OH, and 6 (47%) off on average for the rest.", "smiles": "O + [SiH3][SiH3] >> O[SiH2][SiH3] + [H][H]", "free_energy_at_25_C_kJ_per_mol": {"ωB97M-V": -48.6, "PBE0-D3(BJ)": -41.0, "r²SCAN-D4": -51.8, "LC-ωPBE-D3(BJ)": -44.6, "CCSD(T)": -47.4, "ωB97M-V in C-PCM": -56.1}, "energy_without_thermal_terms_by_ωB97M-V_kJ_per_mol": -36.1}, "starts_in_the_search": 30654, "doubts": ["Some of these results are doubtful; see the notes after them."], "series": ["Si–H, with H or SiH₃ on the centre, in which what changes is the number of SiH₃ groups on the centre", "Si(SiH₃)–H, with H or OH on the centre, in which what changes is the number of OH groups on the centre", "Si(SiH₃)–H, with H or F on the centre, in which what changes is the number of F groups on the centre", "SiH₂(SiH₃)–H with each etchant"], "structures_ang": {"the separate cluster": ["Si 0.959 0.636 -0.232", "Si -0.959 -0.636 0.233", "H 0.786 1.385 -1.506", "H 1.211 1.614 0.860", "H 2.148 -0.247 -0.360", "H -1.225 -1.594 -0.873", "H -0.777 -1.407 1.492", "H -2.143 0.249 0.387"], "the reactants' complex": ["Si 1.313 2.116 -1.149", "Si -0.270 1.959 0.578", "H 0.368 1.447 1.820", "O -0.165 -2.010 0.135", "O -1.990 -1.445 1.863", "O 2.100 -1.194 1.055", "O -0.676 -0.870 -2.119", "H 2.295 3.188 -0.836", "H 0.650 2.448 -2.437", "H 2.053 0.837 -1.309", "H -0.850 3.298 0.863", "H -1.376 1.040 0.203", "H -0.378 -1.548 -0.753", "H -0.901 -1.782 0.808", "H 2.630 -0.783 0.352", "H -2.651 -2.150 1.964", "H -2.496 -0.659 1.600", "H 0.726 -1.657 0.491", "H 1.984 -0.494 1.718", "H -1.405 -0.231 -2.054", "H -0.960 -1.510 -2.792"], "saddle 1": ["Si -0.473 -2.932 -1.511", "Si -0.151 -0.886 -0.415", "H 1.503 -1.049 -0.778", "O 0.882 2.247 1.320", "O 2.661 0.698 0.056", "O -2.081 -0.551 -0.009", "O -1.927 1.786 1.135", "H -1.873 -3.411 -1.389", "H -0.139 -2.762 -2.948", "H 0.443 -3.943 -0.922", "H 0.171 -0.857 1.026", "H -0.194 0.387 -1.158", "H 2.025 1.324 0.521", "H 1.039 3.184 1.111", "H 1.067 2.177 2.272", "H 3.022 1.185 -0.706", "H 1.997 -0.271 -0.410", "H -2.549 -1.187 0.560", "H -2.141 0.357 0.445", "H -0.967 1.997 1.191", "H -2.315 2.504 0.610"], "the products' complex": ["Si 1.095 -1.363 2.155", "Si 0.895 -2.107 -0.066", "H 2.936 2.308 -0.372", "O -2.433 -0.230 0.074", "O -1.632 2.269 -0.758", "O 0.479 1.334 -1.684", "O -0.077 -1.052 -0.940", "H 1.934 -2.301 2.947", "H 1.719 -0.013 2.186", "H -0.251 -1.276 2.783", "H 2.199 -2.104 -0.770", "H 0.316 -3.475 -0.122", "H -3.245 -0.621 -0.290", "H -2.066 1.437 -0.443", "H 2.625 1.906 0.197", "H -2.222 2.640 -1.434", "H 0.363 0.347 -1.425", "H -2.502 -0.346 1.036", "H -0.403 1.811 -1.315", "H 1.248 1.679 -1.188", "H -0.979 -0.844 -0.571"]}, "notes_on_the_results": {"doubts": ["For the products' complex: a further imaginary mode of 102i cm⁻¹ remained, though it was pushed along that mode and relaxed again."]}, "run_times": ["search by a learned potential (OrbMol-v2) plus a model of solvation, 4 runs (13 to 21 atoms): 310 to 1,342 s each on 16 vCPUs (AMD EPYC).", "convergence of saddles, with the descents to their ends, by B3LYP-D4 in C-PCM water, in PySCF, 2 runs (21 atoms): 563 to 670 s each on 4 vCPUs (AMD EPYC).", "relaxation of the lowest candidates by B3LYP-D4 in C-PCM water, in PySCF, 10 runs (2 to 21 atoms): 12 to 1,294 s each on 4 vCPUs (AMD EPYC).", "vibrations by B3LYP-D4 in C-PCM water, in PySCF, 3 runs (21 atoms): 298 to 434 s each on 16 vCPUs (AMD EPYC).", "search by a learned potential (OrbMol-v2) plus a model of solvation, 4 runs (2 to 9 atoms): 10 to 26 s each on 4 vCPUs (AMD EPYC).", "vibrations by B3LYP-D4 in C-PCM water, in PySCF, 5 runs (2 to 13 atoms): 4 to 149 s each on 4 vCPUs (AMD EPYC, Intel Xeon).", "def2-TZVPD single points in PySCF, in four functionals in SMD water, and in ωB97M-V also in C-PCM and a vacuum, 8 runs (2 to 21 atoms): 5 to 315 s each on 4 vCPUs (AMD EPYC)."]}